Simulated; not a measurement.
{"material": "amorphous Si₄O₅N₂", "defect": "interstitial F", "method": "These results are calculated by density functional theory, in the hybrid HSE06 unless a key names another functional. The film is modelled by 6 periodic cells, with no surface, which were chosen from 32 for a low energy, a wide gap and few dangling bonds. First learned NEP potentials quenched them from the melt at about 4 K/ps and a chosen density, with springs against gas molecules, and the learned PET-MAD-S 1.6 annealed those. r²SCAN then aged each by keeping whichever of over 100 local disturbances lowered it, and r²SCAN+rVV10 relaxed it to zero stress. Plain r²SCAN then relaxed its atoms once more. Each site is a random hollow of a cell. The film only relaxes about the defect, and isn't melted or annealed with it, so an impurity that was there during growth may be bonded otherwise. The search can move the defect by a bond or more, and to another place at each charge. Our plane-wave PAW DFT code relaxed each charge at fixed volume and spin, first in r²SCAN (500 eV) from distorted starts and from the neighbouring charges' structures, and then in HSE06 (450 eV) from the best of those, at the k-point (¼, ¼, ¼), with Γ too for the band edges. Spin–orbit coupling and zero-point motion are left out. Charged cells have Kumagai and Oba's correction, and vertical levels that of Gake et al., both in our own code, with the film's dielectric constants from perturbation theory in r²SCAN, at Γ in one to three of its cells.", "known_error": "In our tests, mostly on vacancies, H and main-group guests in oxides and nitrides, a site's thermodynamic level in HSE06 moved by 0.05 eV in VASP at the same structures (root mean square), by 0.2 in a cell four times as large, and by 0.2 with 60% more starts, which moved a mean of six sites by 0.1. Most hardly moved, and a few by 1 eV or more. Those starts moved HSE06's vertical levels by 0.4 eV, and formation energies in both HSE06 and r²SCAN by 0.2, apart from two sites in Si₃N₄. Where we compared them, HSE06's gaps of such cells lay from about 1.5 eV under measured ones (SiO₂ and AlN) to about 1 over (Nb₂O₅), so whether a level near an edge is in a real film's gap isn't settled.", "check_against_measurements": "We found no measured level of an identified defect in an amorphous nitride. In HSE06, eleven vertical levels in amorphous oxides were 0.9 eV from measured absorption, photoemission and detrapping energies (root mean square), which misses our bar of 0.6, though an absorption also has the attraction that these leave out. The error in a change was 1.2 eV, against 2.1 for predicting none. HSE06's thermodynamic levels in two silicate glasses failed against redox potentials in melts: under 80% of pairs were in order, and changes were worse than predicting none. A melt compensates each charge and these cells don't, and the errors follow the defect's charge, by about 1 eV for each unit.", "warnings": ["Some of these results are doubtful; see the notes after them."], "definitions": "A level is the Fermi level at which two relaxed charges are equal in energy, whatever barrier lies between them. A vertical level keeps the atoms of its first charge, and has no attraction between electron and hole. Each method's edges are its own highest filled and lowest empty levels of the same cell with nothing added. They can be tail states, and they and the film's own traps can lie on the miscoordinated atoms that a fast quench leaves. U is the level at which a charge gains an electron less that at which it loses one. It is given only at sites where every carrier is on or beside the defect, so its mean needn't be the difference of the mean levels. A carrier counts as spread if under about half of it lies in a sphere of 15 atoms' volume. So small a cell can't hold a shallow, hydrogen-like state. A state with no unpaired electron is spin-restricted. Each method has its own state of each charge, which is the lowest that it found, except that one with a spread carrier has to be 0.7 eV lower to count, and one with a carrier trapped elsewhere 0.5 eV. Charges that weren't tried can be lower, as the film itself can trap further carriers. A bond is any contact within 0.45 Å of the covalent radii's sum that no third atom bridges at over 80°. Formation energies have the Fermi level at the method's own valence edge, and exchange atoms with F₂ molecules. They leave out what the glass itself gained, where undoing the defect shows a gain. An atom's spin or share is that in its Voronoi cell.", "charges_tried": ["0", "−1"], "site": "6 of 6", "place_angstrom": [6.68, 5.92, 6.25], "the_host_cells_atoms_by_number_of_bonds_in_r2scan": {"N": {"2": 1, "3": 19}, "O": {"2": 50}, "Si": {"3": 1, "4": 39}}, "structure_before_relaxing_made_from_the_r2scan_host": {"lattice_angstrom": [[11.639, 0.125, -0.219], [0.125, 11.409, -0.137], [-0.219, -0.137, 11.221]], "positions_angstrom": {"N1": [8.12, 10.41, 4.03], "N2": [9.36, 0.56, 6.52], "N3": [5.11, 6.68, 9.82], "N4": [4.92, 9.62, 1.82], "N5": [10.39, 4.58, 4.05], "N6": [7.69, 3.04, 0.42], "N7": [8.94, 5.2, 1.93], "N8": [-0.1, 7.8, 9.24], "N9": [3.77, 2.01, 8.81], "N10": [6.03, 2.82, 7.15], "N11": [2.62, 10.43, 1.35], "N12": [6.72, 1.04, 2.52], "N13": [0.15, 7.5, 0.45], "N14": [10.82, 1.34, 8.37], "N15": [5.14, 2.8, 1.83], "N16": [5.77, 8.65, 4.25], "N17": [9.09, 8.79, 10.3], "N18": [6.52, 9.17, 8.76], "N19": [7.24, 10.09, 6.27], "N20": [10.32, 3.21, 6.05], "O21": [1.63, 0.79, 9.92], "O22": [9.0, 10.52, 8.47], "O23": [10.14, 2.74, 1.54], "O24": [1.78, 6.83, 2.58], "O25": [3.99, 0.15, 11.02], "O26": [11.39, 1.98, 3.76], "O27": [6.8, 8.66, 0.02], "O28": [10.94, 6.97, 2.81], "O29": [6.47, 1.94, 9.36], "O30": [1.51, 8.33, 7.02], "O31": [6.81, 4.61, 9.1], "O32": [7.72, 3.83, 5.15], "O33": [6.71, 7.11, 2.31], "O34": [9.65, 4.24, 10.77], "O35": [1.25, 3.5, 5.06], "O36": [3.26, 4.7, 9.05], "O37": [4.26, 7.05, 2.67], "O38": [3.21, 3.71, 6.64], "O39": [8.88, 7.87, 1.41], "O40": [0.13, 2.66, 10.81], "O41": [3.54, 6.96, 7.78], "O42": [3.2, 2.75, 0.05], "O43": [8.24, 10.43, 1.23], "O44": [1.72, 5.82, 6.23], "O45": [9.09, 5.71, 6.29], "O46": [4.17, 9.08, 10.32], "O47": [1.31, 2.94, 8.44], "O48": [11.62, 4.85, 1.42], "O49": [5.34, 0.11, 7.84], "O50": [7.44, 6.06, 0.03], "O51": [4.67, 9.39, 6.62], "O52": [8.29, 7.85, 5.11], "O53": [3.16, 5.06, 4.18], "O54": [0.12, 10.09, -0.1], "O55": [5.31, 2.63, 4.48], "O56": [4.01, 0.62, 3.23], "O57": [0.45, 9.22, 2.4], "O58": [0.14, 0.42, 1.9], "O59": [3.25, 4.86, 1.61], "O60": [8.62, 7.87, 7.78], "O61": [3.39, 7.6, 5.29], "O62": [9.38, 0.69, 2.84], "O63": [10.71, 7.83, 6.32], "O64": [7.2, 1.27, 5.3], "O65": [5.22, 4.52, -0.13], "O66": [11.38, 10.12, 7.49], "O67": [0.38, 5.12, 10.25], "O68": [3.37, 9.87, 4.19], "O69": [2.34, 6.84, 10.17], "O70": [8.63, 2.96, 8.0], "Si71": [11.46, 4.39, -0.17], "Si72": [0.51, 1.89, 9.44], "Si73": [4.17, 3.78, 0.84], "Si74": [3.1, 5.95, 2.8], "Si75": [10.68, 1.49, 2.4], "Si76": [2.38, 4.53, 5.5], "Si77": [6.56, 2.73, 5.54], "Si78": [10.83, 8.68, 10.42], "Si79": [4.06, 10.2, 0.36], "Si80": [3.13, 1.33, 10.28], "Si81": [7.97, 6.51, 1.48], "Si82": [9.78, 2.12, 7.2], "Si83": [5.96, 10.03, 7.37], "Si84": [7.32, 9.12, 4.83], "Si85": [7.12, 3.17, 8.47], "Si86": [9.25, 4.4, 5.37], "Si87": [10.52, 5.41, 2.57], "Si88": [3.54, 6.28, 9.24], "Si89": [11.34, 3.29, 4.67], "Si90": [5.46, 8.11, 2.62], "Si91": [0.43, 7.6, 2.13], "Si92": [8.14, 11.36, 5.52], "Si93": [6.05, 5.34, 10.33], "Si94": [9.06, 3.79, 0.85], "Si95": [4.32, 8.9, 5.12], "Si96": [8.29, 9.09, 8.79], "Si97": [2.52, 7.18, 6.57], "Si98": [2.87, 3.36, 8.21], "Si99": [8.32, 9.03, 0.45], "Si100": [0.73, 6.69, 10.3], "Si101": [0.03, 8.41, 7.64], "Si102": [8.13, 11.3, 2.59], "Si103": [9.18, 7.32, 6.36], "Si104": [0.88, 10.41, 1.33], "Si105": [5.59, 8.34, 9.97], "Si106": [10.26, 11.23, 7.73], "Si107": [6.69, 2.3, 1.39], "Si108": [5.2, 1.7, 3.16], "Si109": [5.31, 1.65, 8.22], "Si110": [3.7, 10.49, 2.74], "F111": [6.68, 5.92, 6.25]}}, "gap_in_hse06_ev": 5.7, "gap_in_r2scan_ev": 4.69, "levels": [{"charges": "0/−1", "above_valence_edge_in_hse06_ev": 2.14, "below_conduction_edge_in_hse06_ev": 3.56, "above_valence_edge_in_r2scan_ev": 1.5, "notes_on_hse06": ["Here a carrier lies mainly on the film's atoms beyond the defect's first neighbours at charge 0, in a trap that the film has anyway or that the defect made."]}], "states_in_hse06": [{"charge": "0", "unpaired_electrons": 1, "carriers": "some trapped elsewhere in the film", "lowest_of_the_charges_tried_at_fermi_levels": "below 2.14 eV", "formation_energy_in_hse06_ev": -1.76, "formation_energy_in_r2scan_ev": -2.0, "bonds_of_the_added_F": "Si at 1.57 Å", "atoms_with_most_spin": [{"atom": "N4", "spin": 0.8, "from_the_added_atom_angstrom": 4.5, "bonds": "Si at 1.74, Si at 1.75 Å"}], "unpaired_electrons_tried_in_either_method": [1], "starts": {"HSE06": 2, "r²SCAN": 25}, "largest_force_ev_per_angstrom": 0.015, "relaxed_positions_of_atoms_that_moved_over_0.15_angstrom": {"N2": [9.21, 0.51, 6.64], "N4": [5.23, 10.57, 1.58], "N7": [9.16, 5.08, 1.82], "N8": [0.05, 7.78, 9.27], "N9": [3.7, 2.22, 8.69], "N10": [6.01, 3.12, 7.07], "N11": [2.75, 10.69, 1.26], "N13": [0.37, 7.5, 0.47], "N16": [5.82, 8.53, 4.1], "N17": [9.47, 8.86, 10.52], "N18": [7.05, 8.73, 10.38], "N19": [7.01, 10.18, 6.24], "O21": [1.61, 0.81, 9.68], "O22": [8.81, 10.43, 8.61], "O23": [10.23, 2.62, 1.46], "O24": [1.99, 6.85, 2.56], "O25": [4.02, 0.21, 10.53], "O27": [5.83, 8.04, 1.23], "O28": [11.1, 6.93, 2.75], "O29": [6.36, 1.95, 9.17], "O30": [1.41, 8.39, 6.91], "O32": [7.75, 3.99, 5.09], "O33": [7.05, 6.41, 2.87], "O34": [9.78, 4.17, 10.72], "O35": [1.15, 3.43, 5.26], "O36": [3.17, 4.84, 8.95], "O37": [4.48, 6.58, 2.9], "O39": [8.67, 7.78, 1.47], "O41": [3.53, 7.11, 7.75], "O46": [4.2, 9.04, 10.63], "O47": [1.2, 3.03, 8.37], "O48": [11.77, 4.75, 1.44], "O49": [5.06, 0.51, 7.23], "O50": [7.26, 5.94, 0.25], "O51": [4.39, 9.67, 6.16], "O52": [8.19, 7.93, 5.33], "O53": [2.97, 4.86, 4.11], "O54": [0.45, 10.12, -0.13], "O55": [5.41, 2.87, 4.41], "O56": [4.02, 0.84, 3.47], "O57": [0.68, 9.21, 2.38], "O60": [8.37, 7.86, 8.01], "O63": [10.54, 7.92, 6.53], "O64": [7.21, 1.42, 5.34], "O65": [5.16, 4.35, -0.28], "O66": [11.27, 10.14, 7.69], "O68": [3.44, 9.75, 3.71], "Si74": [3.13, 5.75, 2.78], "Si77": [6.6, 2.92, 5.5], "Si78": [11.13, 8.72, 10.48], "Si79": [4.14, 10.54, 0.21], "Si80": [3.07, 1.41, 10.05], "Si81": [8.05, 6.29, 1.6], "Si83": [5.55, 10.38, 7.0], "Si87": [10.67, 5.37, 2.55], "Si90": [5.81, 7.43, 2.75], "Si91": [0.62, 7.59, 2.13], "Si92": [8.01, 11.43, 5.56], "Si94": [9.19, 3.69, 0.77], "Si95": [4.26, 8.87, 4.78], "Si96": [8.35, 8.97, 9.22], "Si98": [2.75, 3.51, 8.15], "Si103": [9.03, 7.37, 6.59], "Si104": [1.05, 10.44, 1.34], "Si105": [5.52, 8.09, 10.8], "Si106": [10.08, 11.19, 7.87], "Si109": [5.19, 1.9, 8.0], "Si110": [3.83, 10.83, 2.59], "F111": [5.54, 9.74, 8.43]}}, {"charge": "−1", "unpaired_electrons": 0, "lowest_of_the_charges_tried_at_fermi_levels": "above 2.14 eV", "formation_energy_in_hse06_ev": 0.38, "formation_energy_in_r2scan_ev": -0.5, "correction_included_in_hse06_ev": 0.24, "bonds_of_the_added_F": "Si at 1.57 Å", "unpaired_electrons_tried_in_either_method": [0], "starts": {"HSE06": 1, "r²SCAN": 18}, "largest_force_ev_per_angstrom": 0.029, "relaxed_positions_of_atoms_that_moved_over_0.15_angstrom": {"N2": [9.21, 0.49, 6.64], "N4": [5.25, 10.68, 1.56], "N7": [9.17, 5.08, 1.82], "N8": [0.05, 7.78, 9.27], "N9": [3.68, 2.2, 8.67], "N10": [5.99, 3.1, 7.07], "N11": [2.76, 10.74, 1.23], "N12": [6.89, 1.2, 2.65], "N13": [0.37, 7.48, 0.47], "N15": [5.17, 2.69, 1.73], "N16": [5.82, 8.49, 4.1], "N17": [9.48, 8.85, 10.52], "N18": [7.06, 8.72, 10.38], "N19": [7.01, 10.15, 6.24], "O21": [1.59, 0.8, 9.65], "O22": [8.82, 10.42, 8.6], "O23": [10.21, 2.6, 1.47], "O24": [2.0, 6.83, 2.53], "O25": [4.01, 0.15, 10.44], "O27": [5.86, 7.96, 1.21], "O28": [11.12, 6.92, 2.75], "O29": [6.35, 1.95, 9.16], "O32": [7.74, 3.98, 5.1], "O33": [7.06, 6.39, 2.87], "O34": [9.79, 4.15, 10.72], "O35": [1.14, 3.44, 5.28], "O36": [3.18, 4.83, 8.95], "O37": [4.5, 6.54, 2.89], "O39": [8.67, 7.77, 1.46], "O41": [3.54, 7.1, 7.74], "O42": [3.16, 2.62, -0.02], "O46": [4.21, 9.04, 10.62], "O47": [1.19, 3.04, 8.36], "O48": [11.77, 4.73, 1.44], "O49": [5.07, 0.47, 7.27], "O50": [7.28, 5.91, 0.24], "O51": [4.38, 9.68, 6.12], "O52": [8.2, 7.92, 5.32], "O53": [2.96, 4.85, 4.1], "O54": [0.46, 10.11, -0.13], "O55": [5.42, 2.86, 4.38], "O56": [4.03, 0.82, 3.57], "O57": [0.7, 9.21, 2.37], "O59": [3.23, 4.69, 1.52], "O60": [8.39, 7.86, 8.01], "O62": [9.46, 0.55, 2.85], "O63": [10.55, 7.91, 6.53], "O64": [7.2, 1.41, 5.38], "O65": [5.17, 4.33, -0.27], "O66": [11.28, 10.14, 7.69], "O68": [3.45, 9.75, 3.65], "Si73": [4.15, 3.62, 0.75], "Si74": [3.14, 5.72, 2.76], "Si77": [6.58, 2.9, 5.49], "Si78": [11.13, 8.72, 10.49], "Si79": [4.23, 10.55, 0.25], "Si80": [3.07, 1.36, 10.03], "Si81": [8.05, 6.28, 1.59], "Si83": [5.54, 10.34, 6.99], "Si87": [10.67, 5.36, 2.55], "Si90": [5.81, 7.41, 2.73], "Si91": [0.65, 7.59, 2.12], "Si92": [8.0, 11.41, 5.56], "Si94": [9.18, 3.68, 0.78], "Si95": [4.25, 8.88, 4.73], "Si96": [8.36, 8.96, 9.22], "Si98": [2.75, 3.5, 8.14], "Si103": [9.04, 7.37, 6.59], "Si104": [1.1, 10.45, 1.33], "Si105": [5.51, 8.09, 10.81], "Si106": [10.08, 11.18, 7.87], "Si109": [5.18, 1.88, 8.0], "Si110": [3.93, 10.84, 2.54], "F111": [5.54, 9.64, 8.39]}}], "notes_on_the_results": {"warnings": ["HSE06 often shares a hole between two O in silica, as at five of our six sites of Al there, where spin resonance finds it on one."]}}